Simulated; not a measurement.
{"formula": "Tl2SnF6", "space_group": "P-3m1", "property": "band gap", "method": {"name": "HSE06, without phonons or spin–orbit coupling, but for the values that name the coupling", "program": "dft", "known_error": "In our tests on ten ionic halides to which it gave 4 to 6 eV, HSE06 was 1.1 to 2.6 eV narrower than the measured band gap."}, "notes": ["The change that spin–orbit coupling makes to the gap is from HSE06 made self-consistent with it.", "In our tests on five halides of Tl or Pb, HSE06's gap with the coupling was 0.4 to 1.0 eV narrower than the measured one."], "caution": "The crystal's structure or ground state is in some doubt; see the notes after the results.", "values": {"band_gap_eV": 5.49, "gap_type": "indirect", "valence_top_at": "H", "conduction_bottom_at": "K", "least_direct_gap_eV": 5.55, "least_direct_gap_at": "K", "band_gap_with_spin_orbit_eV": 5.35, "least_direct_gap_with_spin_orbit_eV": 5.41}, "structure": {"cell": {"a": 6.042, "c": 4.798}, "sites": [["Tl", "2d", "1/3", "2/3", 0.3124], ["Sn", "1a", 0, 0, 0], ["F", "6i", 0.1574, 0.8426, 0.7715]], "relaxed_in": "r²SCAN", "starting_structure": "a calculated one from the Materials Project"}, "ground_state": {"method": "r²SCAN", "program": "dft", "energy_above_hull_meV_per_atom": 0, "band_gap_eV": 4.79, "band_gap_with_spin_orbit_eV": 4.64, "magnetic_order": "none"}, "notes_on_the_results": {"notes": ["The remaining notes are on the crystal's structure and ground state.", "Learned potentials relaxed some other structures of this formula and put them higher, and DFT didn't calculate them, so one may still be lower."]}, "run_times": {"this_property": ["HSE06 single point with band energies, 2 runs (9 atoms, 36 k-points): 10 s (bands at 1 k-point) and 12 s (bands at 4 k-points) on 16 vCPUs (AMD EPYC).", "HSE06+SOC single point with band energies (9 atoms, 36 k-points, bands at 1 k-point): 52 s on 16 vCPUs (AMD EPYC).", "Together these used 20 vCPU-minutes."]}}